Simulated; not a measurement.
{"reaction": "GaH2(OiPr) → GaH2 + OiPr", "what": "Loss of OiPr from dihydrido(isopropoxo)gallium as a radical, in the gas", "ligands": {"OiPr": "isopropoxo"}, "about": "Each species is calculated as one uncharged molecule in vacuum, in its lowest form found, whatever its form in a real solid, liquid or vapour. Molecules are chosen to fill series, and some have never been made.", "series": ["Loss of OiPr from MH2(OiPr) as a radical, in the gas", "Loss of X from GaH2X as a radical, in the gas", "Loss of OiPr from Ga(OiPr)Z2 as a radical, in the gas"], "method": {"program": "The DFT code, in Gaussian basis sets, with all electrons and scalar relativity (X2C).", "structures": "Shapes, conformers and spins were searched with the learned potential OrbMol-v2. The lowest few of each spin were then relaxed in PBE0-D3(BJ), which also gave the harmonic vibrations. That used x2c-TZVPPall on C and H, and the energies' basis on other atoms.", "energies": "Single points on those structures, each with a search for lower electronic states, in x2c-TZVPPall (quadruple zeta from K on) with added diffuse functions, and with no counterpoise correction. Open shells are unrestricted, and so is a singlet where that lowers it. Each species has the spin that is lowest in ωB97M-V, which is the main method. ωB97M(2) is a double hybrid.", "CCSD(T)": "On restricted Hartree–Fock orbitals, in x2c-TZVPPall, plus MP2's change on going to x2c-QZVPPall with added diffuse functions. Hf to Hg instead have cc-pwCVTZ-PP and cc-pwCVQZ-PP, with core potentials. The valence is correlated, with any shells just under it, and the rest is frozen. It isn't extrapolated to a complete basis.", "thermal_terms": "An ideal gas at 1 bar, of rigid rotors with PBE0-D3(BJ)'s unscaled harmonic vibrations. The entropy of modes under about 100 cm⁻¹ is damped by Grimme's formula. Only one conformer counts, so entropies and free energies of floppy molecules are rough. All the methods share these terms, and the spin–orbit shift.", "charges_and_bond_orders": "Intrinsic charges and spin populations come from the DFT code's own form of intrinsic atomic orbitals, and bond orders are Wiberg–Mayer indices in similar orbitals.", "spin_orbit_coupling": "Only degenerate radicals' first-order lowering is counted, from their PBE0 orbitals, or for a free atom from the DFT code's built-in PBE atom."}, "check_against_measurements": "This reaction counts as unchecked, as the check had too few cases like it. On 36 measured main-group bond enthalpies (nearly all to H, halogens or alkyls, and none of them to Ga or In), ωB97M-V is off by a mean of 10 kJ/mol (3.1%), and passes the marks that were set beforehand.", "check_of_the_search": "Of 139 random reactions that were searched again, with 2.5 times the effort and other random starts, 0 of 263 species and 2 of 32 saddles came out over 4 kJ/mol lower. The largest fall in a barrier was 41 kJ/mol (13%). The reaction enthalpies moved by a mean of 0.1 kJ/mol (0.04%). That leaves out 1 whose repeat hadn't ended.", "products_less_reactants": {"enthalpy_at_298_K_kJ_per_mol": {"ωB97M-V": 394.7, "PBE0-D3(BJ)": 380.5, "r²SCAN-D4": 379.6, "ωB97M(2)": 408.0, "CCSD(T)": 412.0}, "agreement": "The 5 values agree on its sign. They span 32 kJ/mol, or 8% of ωB97M-V's.", "its_parts_kJ_per_mol": {"ωB97M-V electronic energy": 409.5, "spin–orbit shift": 0.0, "PBE0-D3(BJ) zero-point energy": -18.4, "heating to 298 K": 3.6}, "PBE0-D3(BJ)_entropy_at_298_K_J_per_mol_K": 166, "ωB97M-V_Gibbs_energy_at_1_bar_kJ_per_mol": {"298 K": 345, "500 K": 311, "700 K": 276}, "D3(BJ)_dispersion's_part_of_PBE0's_value_kJ_per_mol": 6.4}, "the_broken_bond_in_PBE0-D3(BJ)": {"ligand": "OiPr", "distances_Å": {"Ga–O": 1.774}, "bond_order": 0.91, "relaxed_force_constant_N_per_m": 377, "ligand's_intrinsic_charge_e": -0.42, "ligand's_Bader_charge_e": -0.64, "electronic_energy_to_part_the_unrelaxed_fragments_kJ_per_mol": 404, "their_relaxation_afterwards_kJ_per_mol": {"the rest": -4, "the ligand": -6}}, "ceilings_on_the_rate": {"method": "A rough ceiling, as no path was searched: the equilibrium constant, times the rate at which the two products would rejoin if every collision of hard spheres 5 Å across did so, and at most kT/h. A barrier to rejoining, a change of spin or the need to line up makes the real rate lower, perhaps by powers of ten. It's the forward rate alone, in the high-pressure limit, so a small molecule at a reactor's pressure can be far slower, and a surface far faster. The rates aren't checked against measurements, and an error of 10 kJ/mol changes one 8-fold at 300 °C. The methods share their entropies, whose error can be tenfold too, and isn't in the spread.", "200 °C": {"log10_of_the_rate_per_s": {"ωB97M-V": -25.0, "PBE0-D3(BJ)": -23.4, "r²SCAN-D4": -23.3, "ωB97M(2)": -26.4, "CCSD(T)": -26.9}, "spread_across_methods_in_powers_of_ten": 3.6, "in_ωB97M-V": {"set_by": "the products' parting", "ΔH_kJ_per_mol": 394, "log10_of_the_prefactor_of_exp(−ΔH/RT)_per_s": 18.5}}, "300 °C": {"log10_of_the_rate_per_s": {"ωB97M-V": -17.4, "PBE0-D3(BJ)": -16.1, "r²SCAN-D4": -16.0, "ωB97M(2)": -18.6, "CCSD(T)": -19.0}, "spread_across_methods_in_powers_of_ten": 3.0, "in_ωB97M-V": {"set_by": "the products' parting", "ΔH_kJ_per_mol": 393, "log10_of_the_prefactor_of_exp(−ΔH/RT)_per_s": 18.5}}, "400 °C": {"log10_of_the_rate_per_s": {"ωB97M-V": -12.1, "PBE0-D3(BJ)": -11.0, "r²SCAN-D4": -10.9, "ωB97M(2)": -13.1, "CCSD(T)": -13.4}, "spread_across_methods_in_powers_of_ten": 2.5, "in_ωB97M-V": {"set_by": "the products' parting", "ΔH_kJ_per_mol": 392, "log10_of_the_prefactor_of_exp(−ΔH/RT)_per_s": 18.4}}}, "species": [{"species": "GaH2(OiPr)", "name": "dihydrido(isopropoxo)gallium", "formula": "C3H9GaO", "spin": "singlet", "starts_relaxed": {"by the learned potential": 32, "by DFT, until clearly higher": 2}, "in_PBE0-D3(BJ)": {"bonds_to_the_centre": [{"ligand": "H", "count": 1, "distances_Å": {"Ga–H": 1.55}, "bond_order": 0.91, "relaxed_force_constant_N_per_m": 230, "ligand's_intrinsic_charge_e": -0.17}, {"ligand": "H", "count": 1, "distances_Å": {"Ga–H": 1.54}, "bond_order": 0.94, "relaxed_force_constant_N_per_m": 241, "ligand's_intrinsic_charge_e": -0.15}, {"ligand": "OiPr", "count": 1, "distances_Å": {"Ga–O": 1.774}, "bond_order": 0.91, "relaxed_force_constant_N_per_m": 377, "ligand's_intrinsic_charge_e": -0.42}], "angles_degrees": {"H–Ga–H": [131], "H–Ga–O": [114, 116]}, "centre's_charge_e": {"intrinsic": 0.74, "Bader": 1.38}, "dipole_moment_D": 1.06, "highest_filled_level_eV": -7.82, "orbital_gap_eV": 6.59, "zero_point_energy_kJ_per_mol": 292.8, "entropy_at_298_K_J_per_mol_K": 358, "strongest_harmonic_infrared_bands_[cm⁻¹,km/mol]": [[720, 138], [1163, 120], [1994, 114], [2040, 146], [3128, 103]], "atoms_Å": "Ga 0.000 0.000 0.000; H -0.885 -0.221 1.253; H -0.134 -0.554 -1.430; C 1.674 3.183 1.292; C 1.711 1.677 1.466; C 3.071 1.196 1.932; O 1.402 1.062 0.231; H 1.916 3.691 2.228; H 0.684 3.509 0.969; H 2.398 3.488 0.533; H 0.964 1.396 2.225; H 3.830 1.450 1.189; H 3.346 1.658 2.882; H 3.072 0.112 2.062"}}, {"species": "GaH2", "name": "gallium dihydride", "formula": "H2Ga", "spin": "doublet", "⟨S²⟩_in_ωB97M-V": 0.752, "starts_relaxed": {"by the learned potential": 8, "by DFT, until clearly higher": 3}, "in_PBE0-D3(BJ)": {"bonds_to_the_centre": [{"ligand": "H", "count": 2, "distances_Å": {"Ga–H": 1.58}, "bond_order": 0.95, "relaxed_force_constant_N_per_m": 196, "ligand's_intrinsic_charge_e": -0.14}], "angles_degrees": {"H–Ga–H": [121]}, "centre's_charge_e": {"intrinsic": 0.29, "Bader": 0.75}, "centre's_intrinsic_spin_population": 0.84, "dipole_moment_D": 0.19, "highest_filled_level_eV": -5.59, "orbital_gap_eV": 3.2, "zero_point_energy_kJ_per_mol": 26.4, "entropy_at_298_K_J_per_mol_K": 225, "strongest_harmonic_infrared_bands_[cm⁻¹,km/mol]": [[737, 116], [1803, 93], [1872, 370]], "atoms_Å": "Ga 0.000 0.000 0.000; H -1.482 -0.367 0.408; H 0.833 -0.936 -0.963"}}, {"species": "OiPr", "name": "isopropoxyl radical", "formula": "C3H7O", "smiles": "CC(C)[O]", "spin": "doublet", "⟨S²⟩_in_ωB97M-V": 0.754}], "run_times": ["search over shapes, conformers and spins, with the learned potential OrbMol-v2, 3 runs (3 to 14 atoms): 14 to 88 s each on 4 vCPUs (AMD EPYC).", "PBE0-D3(BJ) relaxations and vibrations, in the DFT code, 3 runs (3 to 14 atoms): 35 to 188 s each on 4 vCPUs (AMD EPYC).", "single points in four functionals, with PBE0's charges and bond orders, in the DFT code, 3 runs (3 to 14 atoms): 19 to 104 s each on 4 vCPUs (AMD EPYC).", "CCSD(T) in a triple-zeta basis, and MP2 in a quadruple-zeta one, in the DFT code (14 atoms): 70 s on 16 vCPUs (AMD EPYC).", "CCSD(T) in a triple-zeta basis, and MP2 in a quadruple-zeta one, in the DFT code (3 atoms): 11 s on 4 vCPUs (AMD EPYC).", "CCSD(T) in a triple-zeta basis, and MP2 in a quadruple-zeta one, in the DFT code (11 atoms): 95 s on 8 vCPUs (AMD EPYC).", "PBE0-D3(BJ) single points of the two unrelaxed fragments, in the DFT code (11 atoms): 12 s on 4 vCPUs (AMD EPYC)."]}